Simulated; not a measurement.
{"property": "capture of carriers at a defect's level", "host": "α-quartz SiO₂", "formula": "SiO2", "space_group": "P3_221", "defect": "B on a site of Si next to N on a site of O", "symbol": "B_Si–N_O", "level": "(-1/-2)", "method": "Every value is calculated by DFT, and not measured, in our plane-wave PAW DFT code. Each is under its method's name: the screened hybrid HSE06; DD-r²SCAN, which is r²SCAN with a share of 1/ε∞ = 0.417 of unscreened exact exchange; the middle-range hybrid HISS; or plain r²SCAN, whose gap is too narrow. The cell has 144 sites, on r²SCAN's lattice, with one mean-value k-point and smooth cutoffs centred on 510 eV (HSE06 and HISS) and 540 eV (DD-r²SCAN and r²SCAN). Each charge's start came from a search of many sites, shapes and spins in r²SCAN and HSE06, on an earlier build. HSE06 relaxed those starts. To find two states that a downhill path joins, one charge's structure is then given the other charge and relaxed. Each method relaxed both states at those spins, and followed each along the line through the minima, with closed shells kept unpolarised. Lower electronic states were searched for at both minima's structures, and not at the other points. The points take a looser SCF tolerance than the default, which moved a test's energy by under 0.2 meV. Where the carrier leaves its orbital on the defect, the difference of the two curves is extended as a straight line. Levels have Kumagai and Oba's correction (Phys. Rev. B 89, 195205), and count from that method's own band edges. The ions beyond the cell are added, as a second vibration that a point charge displaces, to the relaxation energies, Huang–Rhys factors, light, barriers and cross-sections. Cross-sections follow Alkauskas, Yan and Van de Walle (Phys. Rev. B 90, 075202), on each method's anharmonic curves. All take HSE06's electron–phonon coupling with the bands within 26 meV of the edge, uncorrected for the cell's charge, and a point charge's Sommerfeld factor at HSE06's harmonic mean mass. That analysis is by our own code. There is no spin–orbit coupling, dispersion term, vibrational entropy or narrowing of the gap by vibrations.", "lab_check": {"result": "This kind missed most of the marks that were set before it was compared with measurements. Only its levels passed. The figures are HSE06's, mostly for Si, Ge and GaN, and no gate oxide or silicon nitride was checked.", "levels": "Passed in HSE06 and DD-r²SCAN, and missed in the other two. 55 of 57 were found, and missed by 0.13 eV on average (10% of the gap), and by up to 0.67. DD-r²SCAN's missed by 0.13, HISS's by 0.18 and r²SCAN's by 0.28. Differences within a host missed by 0.14 eV, which is 90% of their mean size, though those over 0.2 eV had the right sign in 93% of pairs. The only three in oxides (Ga₂O₃ and ZnO) were all about 0.4 eV too shallow (34 to 71% of their depth). HSE06's gaps of GaN and AlN are 8% too narrow, and the other hybrids' 5 to 16% too wide. Oxides' gaps may be further off.", "relaxation_energies": "Missed. 20 were too large by 0.17 eV on average (53% of the measured mean), as an offset and not a factor, and the other hybrids' were larger still. In GaN about 0.07 eV of that comes from how the measured ones are defined. Changes within a host were good to 28%, and those over 0.1 eV had the right sign in 96% of pairs. Ten phonon energies were 37% too low, largely as they leave out the ions beyond the cell.", "light": "Missed. All 16 energies were too low, by 0.45 eV on average (17%; DD-r²SCAN's missed by 12% and HISS's by 11%) and by up to 1.3 in ZnO, though changes over 0.2 eV within a host all had the right sign. Ten widths in GaN were within 11% on average, but their order was unreliable.", "cross_sections": "Missed badly. 30 of 44 got a value. The 16 that release under three times their relaxation energy were off by a median factor of 10, and by up to 10⁵. The other 14 were off by a median factor of about 6,000, and by up to 10¹⁰ or more, nearly all too low, as were all 7 at attractive centres.", "barriers": "Missed. The cross-sections' own had a value for only 11, which missed by 0.02 eV on average, or as much as their size. Of the 16 classical barriers on the curves, 8 were under 0.1 eV, and the rest were 0.12 to 2.3 eV. So a high barrier or a small cross-section here doesn't show that the real capture is slow."}, "known_error": "A random sample, of 69 levels of 25 defects, was repeated in HSE06 in a cell about twice as large, at one k-point. In gaps over 2 eV the levels moved by 0.3% of the gap on average, the relaxation energies by 1.5% of their mean and the barriers by 5% of theirs. In narrower gaps those were 1.3%, 7% and 27%, the last mostly in a few cases. Cross-sections typically moved under twofold, but at worst by over 10⁵ (in Ge). By the later, fuller set of those repeats, about one in nine distances between the minima, and one in seven Huang–Rhys factors, moved by 10% or more. Searching 26 crossings in all coordinates changed their barriers by about 20% of their mean, and lowered 5 by over 0.1 eV. In a small cell, VASP's HSE06 repeated 172 sums of the two relaxation energies to 0.3% of their mean in the wider gaps, and to 0.5% in the narrower. In one more it ended in another electronic state, and was 55% higher. A barrier that rests on an extended curve is rough. Searching 61 defects again, with three times the random moves, found a lower state at 7 of their 183 stable charges (4%).", "definitions": "Q is the mass-weighted distance along the straight line from the higher charge's minimum (x = 0) to the lower's (x = 1). A charge's relaxation energy is its energy at the other's structure above its own minimum. Its phonon energy is from the cell's curvature along Q about that minimum, and its Huang–Rhys factor counts the phonons in its relaxation. A barrier on the curves is the least classical energy at which the two states meet, with the carrier at its band's edge. Tunnelling or a crossing off the line can make a real activation energy far lower, and a repulsive centre's field adds to it. Marcus's is (released − λ)²/4λ, for the mean relaxation energy λ, where the two are within twofold. A capture is inverted if it releases more than the final charge's relaxation energy. Light's energies are vertical ones, between the level and that band's edge. They're given where they lie in the gap and both charges keep the carrier on the defect, and don't show that it glows. A width is at half height, for a Gaussian. It takes one vibration along the line for all those in the cell, and so is narrower than they would give wherever soft and stiff ones both take part. A cross-section is for direct capture by many phonons alone, into one final structure, and is the coefficient over √(3kT/m), with the density-of-states mass. It leaves out capture through excited or hydrogen-like states, other vibrations, Auger capture and light, so a real one can be far larger. The carrier is taken to be in its band, though many oxides trap holes by themselves. A host's atom between the sites, with an empty site beside it, has sometimes just swung aside by about 1 Å, with its bonds whole. A small v is a vacancy.", "notes_with_values_in_HSE06_unless_they_name_another_method": ["Some of these results are doubtful; see the notes after them."], "band_gap_eV": {"HSE06": 7.82, "DD-r²SCAN": 10.58, "HISS": 8.97, "r²SCAN": 6.61}, "level_above_valence_band_eV": {"HSE06": 4.08, "DD-r²SCAN": 6.06, "HISS": 4.86, "r²SCAN": 3.16}, "distance_between_the_minima_u½Å": {"HSE06": 2.22, "DD-r²SCAN": 2.26, "HISS": 2.31, "r²SCAN": 2.15}, "longest_move_of_an_atom_Å": {"HSE06": 0.22, "DD-r²SCAN": 0.22, "HISS": 0.22, "r²SCAN": 0.21}, "part_of_each_relaxation_energy_from_ions_beyond_the_cell_eV": 0.33, "states": [{"charge": -1, "net_spin_μB": 1, "structure_in_HSE06": "One Si lies between the sites, with 3 O at 1.62 to 1.63 Å and 1 N at 1.72 Å. One N lies 0.38 Å from a 2-fold site of O, with 1 B at 1.61 Å and 2 Si at 1.70 to 1.72 Å. One B lies on a 4-fold site of Si, with 3 O at 1.46 to 1.48 Å and 1 N at 1.61 Å. A 4-fold site of Si is empty, 1.54 Å from the Si, 3.25 Å from the N and 4.26 Å from the B.", "relaxation_energy_eV": {"HSE06": 1.24, "DD-r²SCAN": 1.41, "HISS": 1.4, "r²SCAN": 0.87}, "phonon_energy_meV": {"HSE06": 40, "DD-r²SCAN": 40, "HISS": 39, "r²SCAN": 36}, "Huang_Rhys_factor": {"HSE06": 26.0, "DD-r²SCAN": 29.0, "HISS": 30.0, "r²SCAN": 17.0}}, {"charge": -2, "net_spin_μB": 0, "structure_in_HSE06": "One Si lies between the sites, with 3 O at 1.62 Å and 1 N at 1.73 Å. One N lies 0.38 Å from a 2-fold site of O, with 1 B at 1.60 Å and 2 Si at 1.69 to 1.73 Å. One B lies on a 4-fold site of Si, with 3 O at 1.46 to 1.48 Å and 1 N at 1.60 Å. A 4-fold site of Si is empty, 1.52 Å from the Si, 3.25 Å from the N and 4.27 Å from the B.", "relaxation_energy_eV": {"HSE06": 1.38, "DD-r²SCAN": 1.44, "HISS": 1.44, "r²SCAN": 1.3}, "phonon_energy_meV": {"HSE06": 44, "DD-r²SCAN": 45, "HISS": 44, "r²SCAN": 44}, "Huang_Rhys_factor": {"HSE06": 26.0, "DD-r²SCAN": 27.0, "HISS": 28.0, "r²SCAN": 25.0}}], "electron_capture": {"reaction": "B_Si–N_O(-1) + e⁻ → B_Si–N_O(-2)", "centre": "repulsive", "energy_released_eV": {"HSE06": 3.74, "DD-r²SCAN": 4.52, "HISS": 4.11, "r²SCAN": 3.45}, "Marcus's_barrier_eV": {"HSE06": 1.12, "DD-r²SCAN": 1.68, "HISS": 1.27, "r²SCAN": 1.28}, "emitted_light_eV": {"HSE06": 2.36, "DD-r²SCAN": 3.08, "HISS": 2.67, "r²SCAN": 2.14}, "its_width_at_0_K_eV": {"HSE06": 0.68, "DD-r²SCAN": 0.69, "HISS": 0.68, "r²SCAN": 0.68}, "absorbed_light_that_frees_the_carrier_eV": {"HSE06": 4.98, "DD-r²SCAN": 5.93, "HISS": 5.51, "r²SCAN": 4.31}, "doubts_on_the_cross_section": "A point charge overstates the repulsion of so heavy or weakly screened a carrier.", "direct_multiphonon_cross_section_at_300_K_cm²": {"HSE06": "under 1e-24", "DD-r²SCAN": "under 1e-24", "HISS": "under 1e-24", "r²SCAN": "under 1e-24"}, "in_HSE06": {"coupling_eV_per_u½Å": 0.017, "coupling_taken_at": "B_Si–N_O(-2)", "Sommerfeld_factor_at_300_K": 3.5e-05}}, "hole_capture": {"reaction": "B_Si–N_O(-2) + h⁺ → B_Si–N_O(-1)", "centre": "attractive", "energy_released_eV": {"HSE06": 4.08, "DD-r²SCAN": 6.06, "HISS": 4.86, "r²SCAN": 3.16}, "barrier_rests_on_an_extended_curve_in": "DD-r²SCAN and HISS", "barrier_on_the_curves_eV": {"HSE06": "not found, as too few points count", "DD-r²SCAN": "over 2.5", "r²SCAN": "not found, as the level stops moving"}, "Marcus's_barrier_eV": {"HSE06": 1.46, "DD-r²SCAN": "over 2.5", "HISS": 2.09, "r²SCAN": 0.99}, "emitted_light_eV": {"HSE06": 2.84, "DD-r²SCAN": 4.65, "HISS": 3.46, "r²SCAN": 2.29}, "its_width_at_0_K_eV": {"HSE06": 0.59, "DD-r²SCAN": 0.7, "HISS": 0.69, "r²SCAN": 0.54}, "absorbed_light_that_frees_the_carrier_eV": {"HSE06": 5.46, "DD-r²SCAN": 7.5, "HISS": 6.3, "r²SCAN": 4.46}, "doubts_on_the_cross_section": "An attractive centre often captures much faster through its hydrogen-like states.", "direct_multiphonon_cross_section_at_300_K_cm²": {"DD-r²SCAN": "under 1e-24", "HISS": "under 1e-24"}, "in_HSE06": {"coupling_eV_per_u½Å": 0.0063, "coupling_taken_at": "B_Si–N_O(-1)", "Sommerfeld_factor_at_300_K": 130.0}}, "agreement_between_methods": {"the_level_lies": {"in the gap's upper half": "HSE06, DD-r²SCAN and HISS", "in the gap's lower half": "r²SCAN"}, "the_lower_barrier_on_the_curves_is": {"the electron's": "DD-r²SCAN and HISS"}, "the_electron's_capture_is": {"inverted": "HSE06, DD-r²SCAN, HISS and r²SCAN"}, "the_hole's_capture_is": {"inverted": "HSE06, DD-r²SCAN, HISS and r²SCAN"}, "range_of_λ_among_the_hybrids_as_percent_of_its_mean": 8}, "atoms_in_HSE06": {"orbital_that_takes_the_carrier": "By Löwdin's projections at x = 0.5 and one k-point, which can make like atoms differ, it has 85% on O7 (mostly p) and 5% on O9 (mostly p), and 0% on the half of the atoms that is furthest from the defect.", "bonds_and_near_distances_that_change_most_Å_from_-1_to_-2": ["Si3–O7 1.647 → 1.532", "Si3–O9 1.607 → 1.672", "Si3–O8 1.606 → 1.666", "Si3–O10 1.603 → 1.656", "O10–Si4 1.616 → 1.585", "O8–Si5 1.612 → 1.584"], "columns": "atom | place at x = 0, in Å from the defect's middle | move to x = 1, in Å | moments at x = 0 and 1, in μB | Bader charges likewise", "nearest_atoms": ["Si1 | 0.00 0.43 -0.66 | 0.02 0.01 0.00 | 0.00 0.00 | 3.29 3.30", "N1 | -0.83 -0.49 0.53 | 0.01 0.01 0.01 | 0.00 0.00 | -2.32 -2.32", "B1 | -0.06 -1.08 1.82 | 0.01 0.00 0.00 | 0.00 0.00 | 2.42 2.42", "O1 | -0.75 -2.27 2.31 | 0.00 0.01 0.01 | 0.00 0.00 | -1.65 -1.65", "O2 | 1.31 -1.46 1.46 | 0.00 -0.02 0.00 | 0.00 0.00 | -1.65 -1.65", "O3 | -0.06 -0.06 2.90 | 0.02 0.00 0.00 | 0.00 0.00 | -1.66 -1.66", "O4 | 1.60 0.30 -0.42 | 0.00 0.01 0.04 | 0.01 0.00 | -1.67 -1.67", "O5 | -0.32 2.02 -0.70 | -0.02 0.01 0.03 | 0.00 0.00 | -1.68 -1.68", "O6 | -0.37 -0.08 -2.16 | -0.04 -0.02 0.03 | 0.00 0.00 | -1.68 -1.68", "O7 | 1.82 1.69 -2.98 | -0.06 -0.12 -0.10 | 0.87 0.00 | -0.86 -1.61", "Si2 | -2.43 -0.86 0.13 | 0.02 0.00 -0.01 | 0.00 0.00 | 3.30 3.30", "Si3 | 2.38 3.14 -3.54 | -0.09 -0.20 0.03 | 0.05 0.00 | 3.33 3.30", "O8 | 2.45 4.19 -2.32 | -0.04 -0.07 -0.01 | 0.01 0.00 | -1.67 -1.68", "O9 | 1.30 3.58 -4.64 | 0.05 0.12 -0.03 | 0.04 0.00 | -1.66 -1.68", "O10 | 3.83 2.97 -4.19 | -0.03 -0.03 0.03 | 0.00 0.00 | -1.68 -1.69", "Si4 | 4.85 3.45 -5.35 | -0.06 -0.03 0.04 | 0.00 0.00 | 3.35 3.35", "Si5 | 3.35 5.36 -1.67 | -0.06 -0.08 -0.05 | 0.00 0.00 | 3.35 3.35"]}, "curves_in_HSE06": {"columns": "x | Q in u½Å | the cell's energy in eV above its own minimum, of B_Si–N_O(-1) | of B_Si–N_O(-2). Brackets mark a point that the curve leaves out, as one charge's electrons are changing their state there or before it, and a dash one that wasn't obtained.", "points": ["-1.75 | -3.89 | 2.595 | 6.665", "-1.27 | -2.83 | 1.394 | 4.746", "-0.82 | -1.82 | 0.590 | 3.180", "-0.38 | -0.85 | 0.132 | 1.924", "0.00 | 0.00 | 0.000 | 1.048", "0.25 | 0.55 | 0.059 | 0.606", "0.50 | 1.11 | 0.240 | 0.276", "0.75 | 1.66 | 0.545 | 0.071", "1.00 | 2.22 | 0.909 | 0.000", "1.35 | 3.00 | 1.457 | 0.149", "1.71 | 3.79 | (2.060) | 0.608", "2.06 | 4.58 | – | 1.405", "2.44 | 5.41 | – | 2.601"]}, "host_crystal": {"primitive_cell_Å": ["4.9192 0.0000 0.0000", "-2.4596 4.2602 0.0000", "0.0000 0.0000 5.4160"], "supercell_matrix": [[-2, 1, 0], [-2, -3, 0], [2, 1, 2]], "nearest_image_Å": 13, "means_over_directions_in_r²SCAN": {"optical_permittivity": 2.4, "static_permittivity": 4.5, "mean_longitudinal_optical_phonon_meV": 124}, "masses_of_one_band_and_valley_in_HSE06": {"electron": {"density_of_states": 0.49, "harmonic_mean": 0.49}, "hole": {"density_of_states": 4.2, "harmonic_mean": 3.0}}}, "notes_on_the_results": {"notes_with_values_in_HSE06_unless_they_name_another_method": ["This B_Si–N_O(-1) lies 1.65 eV above the lowest that was found at that charge, and so is metastable. The level between the two charges' lowest states is at 5.73 eV from the valence band's edge.", "In the search for starts this pair at -2 lay above its separated parts at every Fermi level, so there it isn't bound, and would last only while they can't move.", "In r²SCAN the level stops moving along the line before it reaches the valence band. An excited state, which an extended curve may follow, or other motions could still take it there, so this doesn't show that holes are captured slowly.", "A level that involves a strongly relaxed state can depend on the cell. "]}, "run_times": ["HSE06 relaxation and search for lower electronic states in our DFT code, 4 runs (144 atoms): 21 to 40 s each on one H100.", "HSE06 in our DFT code: both charges' relaxations, the points of both curves, and the searches for lower electronic states (144 atoms): 172 s on one H100.", "HSE06 relaxation of the perfect supercell, and band edges in the primitive cell, in our DFT code (144 atoms): 15 s on one H200.", "HSE06 electron–phonon couplings with the band edges in our DFT code (144 atoms): 127 s on one H100.", "DD-r²SCAN in our DFT code: both charges' relaxations, the points of both curves, and the searches for lower electronic states (144 atoms): 257 s on one H100.", "DD-r²SCAN relaxation of the perfect supercell, and band edges in the primitive cell, in our DFT code (144 atoms): 14 s on one H200.", "HISS in our DFT code: both charges' relaxations, the points of both curves, and the searches for lower electronic states (144 atoms): 227 s on one H100.", "HISS relaxation of the perfect supercell, and band edges in the primitive cell, in our DFT code (144 atoms): 24 s on one H200.", "r²SCAN in our DFT code: both charges' relaxations, the points of both curves, and the searches for lower electronic states (144 atoms): 620 s on 32 vCPUs (Intel Xeon 6975P-C).", "r²SCAN relaxation of the perfect supercell, and band edges in the primitive cell, in our DFT code (144 atoms): 10 s on 32 vCPUs (AMD EPYC)."]}